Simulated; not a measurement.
{"material": "amorphous Zr₆₉Y₃₁ oxide", "nominal_atomic_percent": {"O": 64.85, "Y": 10.9, "Zr": 24.25}, "how_its_cells_were_made": "The learned potential PET-MAD-S 1.6 cooled 6 melts of about 99 atoms (starting temperature 4000 to 4400 K) at 88 to 790 K/ps, with its pressure corrected to DFT's, to 45% of their starting temperature, and then to 300 K in a few ps. VASP, in r²SCAN+rVV10 without spin, then relaxed each glass's atoms and volume at 0 K. Springs kept the hot anions from pairing. So fast a quench leaves more disorder than a real glass has, and the composition may really crystallise or unmix.", "remarks": ["Some of these results are doubtful; see the notes after them."], "cell": "Number 2 of 5. One cell's values scatter about the glass's.", "atoms_in_the_cell": {"O": 66, "Y": 12, "Zr": 24}, "structure": {"method": "A learned potential's quench, last relaxed in r²SCAN+rVV10 by our DFT code.", "cubic_cell_side_angstrom": 11.001, "positions_angstrom": {"O": [[0.93, 10.36, 8.46], [4.4, 10.81, 7.34], [3.27, 3.61, 3.86], [5.08, 8.37, 5.9], [8.25, 2.25, 2.89], [2.43, 4.19, 9.81], [5.45, 5.97, 7.61], [9.86, 10.58, 3.19], [7.64, 7.12, 0.23], [1.36, 5.69, 4.44], [10.16, 8.49, 4.68], [8.99, 10.8, 7.45], [0.38, 5.02, 8.81], [1.75, 0.38, 3.09], [10.35, 6.79, 0.09], [8.71, 3.75, 8.45], [0.48, 10.57, 5.82], [4.67, 1.25, 10.11], [7.45, 1.45, 8.95], [4.46, 10.59, 4.46], [10.42, 1.84, 9.02], [5.63, 1.62, 2.74], [7.41, 4.2, 10.74], [9.16, 8.84, 9.1], [10.43, 1.49, 1.08], [2.69, 2.12, 8.03], [3.33, 1.51, 1.59], [6.44, 9.23, 7.93], [8.73, 7.24, 2.86], [2.32, 1.75, 5.3], [6.74, 6.09, 5.3], [10.01, 3.96, 10.99], [6.12, 4.1, 3.67], [3.0, 7.59, 7.84], [8.08, 6.27, 7.91], [6.09, 9.64, 10.56], [4.95, 2.25, 5.33], [9.67, 5.35, 4.86], [10.49, 5.28, 2.25], [6.43, 3.57, 7.04], [3.98, 6.46, 4.29], [7.23, 10.93, 4.22], [4.09, 8.91, 1.93], [9.14, 11.0, 10.62], [0.35, 7.1, 6.69], [1.0, 8.22, 2.69], [6.83, 1.01, 6.49], [2.36, 8.69, 4.96], [5.49, 6.23, 1.89], [4.71, 3.82, 1.06], [0.46, 9.6, 0.36], [8.02, 4.71, 2.31], [7.74, 8.84, 5.74], [4.97, 3.83, 9.26], [7.35, 1.71, 0.62], [7.92, 9.72, 1.71], [4.83, 7.19, 10.07], [2.88, 4.92, 6.56], [1.98, 3.81, 1.36], [0.36, 2.94, 3.59], [6.34, 8.24, 3.41], [3.2, 9.77, 10.65], [8.58, 2.89, 5.24], [2.47, 6.66, 0.71], [0.22, 3.35, 6.69], [1.59, 1.72, 10.61]], "Y": [[8.88, 1.92, 7.15], [4.34, 9.13, 8.89], [3.66, 5.71, 8.82], [2.28, 0.26, 6.87], [9.38, 8.67, 0.24], [3.5, 5.22, 2.37], [9.99, 5.34, 7.2], [0.87, 5.24, 0.06], [4.9, 0.02, 0.85], [10.38, 9.17, 7.13], [5.19, 1.89, 7.94], [5.0, 4.6, 5.57]], "Zr": [[0.3, 0.21, 10.12], [0.65, 9.91, 3.98], [3.75, 1.47, 3.8], [6.85, 1.95, 4.57], [7.82, 10.36, 9.0], [10.74, 6.72, 3.67], [3.56, 2.78, 10.75], [5.83, 7.82, 0.61], [1.67, 3.66, 5.17], [6.77, 7.38, 6.85], [6.82, 4.66, 8.62], [6.03, 10.24, 5.91], [6.91, 6.22, 3.36], [9.53, 3.76, 3.61], [8.75, 2.52, 10.23], [2.19, 8.6, 0.97], [8.73, 0.57, 1.75], [8.32, 9.16, 3.77], [1.24, 2.0, 1.84], [1.04, 3.12, 8.61], [4.28, 8.47, 4.01], [6.51, 3.3, 1.7], [2.24, 6.95, 6.06], [8.9, 5.52, 0.68]]}}, "density": {"method": "The volume that VASP's r²SCAN+rVV10 gave after the learned potential's quench.", "known_error": "It was 4% from the measured density (root mean square) in 45 oxide glasses and dense films.", "g_per_cm3": 5.38}, "thermal_conductivity": {"method": "Calculated by the harmonic theory of Allen and Feldman, in r²SCAN+rVV10 without spin, by our plane-wave PAW DFT code. That relaxed the cell's atoms again at its volume, to 0.003 eV/Å, and found its force constants by perturbation theory, at 500 eV and Γ. They were interpolated to 4×4×4 wavevectors, with the long-ranged forces of the Born charges. A mode's diffusivity sums its couplings to the others by the heat flux, and we gave that sum's delta function a Gaussian's standard deviation of 1.1 meV, which is four spacings of the lower half of the modes. The modes have Bose–Einstein statistics, and the structure is frozen at every temperature. Anharmonicity, the long free paths of sound waves, any electrons' heat and a film's interfaces are left out.", "known_error": "It usually reads low, and it failed its check on films. For about 55 bulk oxide glasses at room temperature, it gave a median 0.8 of the measured value, and 0.65 to 1.1 for eight in ten. About a quarter of those were measured as diffusivities, which we multiplied by our own heat capacities. For 19 oxide and nitride films the median was 0.8 too, but that range was 0.5 to 1.6, and it predicted the changes between one laboratory's films no better than assuming none. In–Zn and In–Ga–Zn oxides read 0.45 to 0.75, and no oxide of Hf or Zr could be checked. Other temperatures are nearly unchecked, and the cold values can be much lower still, as Si₃N₄'s was at 100 K.", "at_300_k_w_per_m_k": 0.995, "along_x_y_and_z_at_300_k_w_per_m_k": [0.967, 1.07, 0.948], "by_temperature_w_per_m_k": {"100 K": 0.49, "150 K": 0.693, "200 K": 0.833, "250 K": 0.929, "300 K": 0.995, "400 K": 1.07, "500 K": 1.12, "600 K": 1.14}}, "dielectric_response": {"method": "Perturbation theory in r²SCAN+rVV10 by our DFT code, on a shifted 2×2×2 mesh, with the ions' part from the harmonic modes at Γ. One soft mode can dominate that part in a cell.", "known_error": "These weren't themselves checked against measurements. In 356 oxide cells both constants were a median 2% above those of a method in VASP, whose static constant erred by about 25% against measured oxides. That one was 1.6 to 1.8 times too high for five of nine films with much La or Zr, and only 0.4 to 0.6 of the four highest measured constants, those of Nb₂O₅, SrTa₂O₆, LaLuO₃ and a bismuth borate.", "electronic_dielectric_constant": 4.44, "static_dielectric_constant": 23.5, "mean_born_charges_e": {"O": -2.54, "Y": 3.96, "Zr": 5.01}}, "notes_on_the_results": {"remarks": ["1 of the 6 melts showed Bragg peaks at first, and ended amorphous only when cooled again, faster.", "1 of the 6 melts ended with crystallites or stacked layers, and is left out."]}, "run_times": ["r²SCAN+rVV10 relaxation, perturbation theory with a field and Allen–Feldman sums in our DFT code (102 atoms): 615 s on 16 vCPUs (AMD EPYC)."]}